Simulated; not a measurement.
{"material": "amorphous SiO₂/largely crystalline HfO₂ with an oxide layer of 50% Al and 50% Ge", "family": "dipole layers between amorphous silica and largely crystalline hafnia", "design": {"dopant": "Ge", "codopant": "Al", "share": 50}, "added_cations_1e14_per_cm2": {"Al": 3.63, "Ge": 3.63}, "method": "Learned potentials made this structure. NEP89 quenched the two films, and PET-MAD relaxed them, and then, with every mass set to 25 u, melted the middle of the stack at 5000 K, held it at 3200 K for 4.5 ps, cooled it to 1400 K in 9 ps and then to 100 K, and relaxed it. r²SCAN at 500 eV (PAW, Γ point, dipole correction) then relaxed it for up to 12 steps, towards 0.12 eV/Å. Atoms tagged 0 stayed where the potentials put them, and those tagged 2 moved as one body. The undoped stacks' and crystalline oxides' values were calculated beforehand in the DFT code, with the same PAW files. A threshold shift is the vacuum step of a blank, which is the same stack with a layer of HfO₂, less this stack's.", "check_against_measurements": "This method missed its check: for six elements, differences between mean shifts were 0.32 V off, where 0.25 was allowed and predicting no change gives 0.44. That supports a large change's direction, and not its size. The other quantities are unchecked. Measured with Al alone, in other stacks: +40 mV for each 10¹⁴/cm² (Suarez-Segovia et al., IEEE Electron Device Letters), and +0.12 V for 0.56 nm of its oxide (Zheng et al., IEEE Transactions on Electron Devices, 2022). No measured shift was compared for Ge.", "limits": "There is no silicon channel, gate metal or fixed charge, and the layer was put at the interface by hand. The potentials have no explicit long-range electrostatics. PET-MAD's energies favour large dipoles more than r²SCAN's do, so it probably exaggerates differences between layers. The slab's free faces can set its gap. The melt's height is fixed by an assumed volume for each oxide, which the added thickness mostly repeats.", "note": "This is one small glass. Its step scatters from glass to glass by 0.6 to 1.2 V, depending on the layer, so only the mean of many is a prediction. A state's shares are as the DFT code divides it among the atoms, and another division would give other shares.", "zero_of_the_shifts": "The blank only adds HfO₂ to HfO₂, which should shift nothing, yet its vacuum step lies 0.26 ± 0.05 V from that of the stack with no layer, for an unknown cause. So the zero of these shifts is unsure by about that much, and those from the blank were mostly more negative than the measured ones.", "threshold_shift_of_all_cells_V": {"mean": 0.237, "standard_error": 0.084, "cells": 124, "mean_from_the_stack_with_no_layer": 0.502}, "left_out_of_the_mean_because": "the gap was under 0.2 eV", "r2SCAN": {"vacuum_step_hafnia_less_silica_eV": -4.19, "slab_gap_eV": 0.031, "highest_filled_state_shares": {"O": 0.96, "Si": 0.04, "Hf": 0.0, "Al": 0.0, "Ge": 0.0}, "lowest_empty_state_shares": {"O": 0.45, "Si": 0.0, "Hf": 0.49, "Al": 0.01, "Ge": 0.05}, "threshold_shift_V": 2.838, "largest_force_left_eV_per_angstrom": 0.042, "dopants": {"Al": {"effective_coordination_number": 4.19, "oxygen_bond_angstrom": 1.799, "share_of_its_oxygens_on_Si": 0.07, "share_of_its_oxygens_on_Hf": 0.86}, "Ge": {"effective_coordination_number": 4.16, "oxygen_bond_angstrom": 1.782, "share_of_its_oxygens_on_Si": 0.07, "share_of_its_oxygens_on_Hf": 0.73}}, "Si_O_Si_bridges": 45, "oxygens_on_one_Si": 6, "O_O_bonds": 0}, "structure_from_the_learned_potentials": {"cell_angstrom": [10.5, 10.5, 29.0], "elements": "O O O O Si O O Si O Si O Si O O O O O Si Si O O Si Si Si O Si O O O Si O O O Si Si O O O Si O Si O O Si O Si O O Si O O O O O Si O O O O O O Si O Si Si O O O Si O O Si O O Hf O O O O O Hf O Hf Hf O O O Hf Hf O Hf Hf O O Hf Hf O O O O O O O O O Hf O O Hf Hf O O O O O O O Hf O O O Hf Hf Hf O Hf Hf O O O Hf O O O Hf O O O Hf O Hf O Hf O O O Al O O O O Ge Al Al O Ge Ge O O O O Al O Ge O O", "tags": "1110101011001110101010100111111101010000011100000000000110011100111100011122121222121121222221111111221212212122121121211121112222122112211121221111111111111111111111", "positions_angstrom": [[2.712, 5.817, 11.739], [0.06, 9.282, 9.714], [8.484, 4.243, 11.507], [5.884, 2.443, 5.675], [1.157, 1.526, 11.983], [0.564, 1.267, 5.59], [7.102, 2.1, 12.006], [8.22, 1.629, 8.475], [7.95, 8.366, 9.834], [3.789, 5.316, 10.64], [4.979, 0.571, 7.44], [3.121, 4.092, 7.857], [8.449, 0.048, 10.996], [2.86, 8.622, 9.64], [1.35, 7.881, 12.632], [8.508, 2.124, 5.435], [9.488, 8.492, 12.034], [9.2, 8.319, 6.052], [1.293, 8.299, 9.208], [8.0, 7.351, 5.446], [5.556, 1.091, 9.93], [5.835, 0.018, 8.693], [9.156, 9.148, 10.584], [1.862, 1.843, 8.952], [3.276, 1.653, 5.806], [4.264, 7.87, 9.235], [8.614, 2.274, 9.873], [3.16, 4.986, 9.18], [0.196, 5.473, 12.185], [1.267, 6.554, 11.653], [6.272, 3.471, 9.954], [8.834, 5.965, 9.368], [7.012, 6.582, 7.723], [9.806, 4.155, 12.433], [3.934, 6.487, 6.344], [0.993, 6.948, 10.091], [9.583, 1.3, 7.672], [5.411, 6.386, 5.65], [4.66, 1.943, 6.624], [0.157, 7.94, 5.403], [6.974, 6.236, 6.122], [0.669, 0.025, 12.419], [3.343, 2.084, 9.685], [7.595, 3.109, 10.81], [1.915, 0.639, 7.86], [9.534, 1.0, 6.068], [1.792, 3.168, 7.989], [2.84, 7.321, 5.485], [8.152, 7.243, 8.683], [7.395, 0.229, 8.287], [2.162, 9.77, 5.599], [4.149, 7.168, 7.786], [7.429, 4.682, 5.803], [3.195, 5.057, 6.57], [1.643, 8.293, 5.982], [8.494, 0.586, 13.594], [4.669, 6.685, 10.305], [9.048, 9.944, 5.801], [7.467, 2.858, 7.717], [5.108, 5.883, 14.928], [4.302, 3.854, 11.163], [7.596, 0.588, 12.255], [4.41, 3.12, 7.714], [1.981, 0.748, 6.215], [4.839, 2.606, 10.116], [1.055, 1.538, 10.32], [5.404, 9.028, 9.103], [2.537, 1.726, 12.849], [7.337, 3.072, 6.109], [9.196, 7.953, 7.655], [1.437, 8.235, 7.579], [0.232, 9.044, 12.946], [4.103, 0.689, 19.931], [0.622, 8.664, 19.825], [2.232, 0.505, 23.169], [0.48, 6.904, 23.594], [7.338, 3.34, 19.849], [2.236, 9.752, 21.585], [4.547, 0.144, 14.772], [5.733, 9.759, 21.582], [9.231, 0.506, 23.167], [5.733, 7.232, 21.782], [8.696, 10.166, 15.271], [5.732, 0.509, 23.166], [7.528, 5.8, 19.247], [9.136, 3.248, 17.955], [5.732, 1.982, 21.776], [9.337, 3.767, 15.791], [7.484, 8.346, 22.065], [7.483, 4.464, 23.539], [5.732, 5.758, 23.17], [0.484, 3.092, 22.067], [3.984, 4.463, 23.542], [0.48, 3.37, 19.986], [9.251, 4.461, 19.52], [0.994, 1.065, 17.077], [6.983, 9.164, 15.11], [4.913, 0.437, 17.615], [2.43, 9.921, 17.737], [9.856, 10.285, 17.199], [0.482, 4.462, 23.539], [9.233, 7.227, 21.773], [2.411, 2.13, 18.331], [7.486, 6.906, 23.592], [3.92, 8.631, 19.776], [7.483, 3.096, 22.065], [2.232, 7.224, 21.779], [5.43, 3.014, 17.939], [3.981, 8.344, 22.069], [7.423, 2.223, 17.778], [7.483, 9.714, 23.54], [0.481, 9.711, 23.536], [6.274, 10.144, 12.502], [2.233, 1.975, 21.778], [5.935, 8.138, 18.233], [1.797, 7.221, 17.617], [3.98, 6.904, 23.597], [3.999, 7.251, 18.23], [9.234, 1.978, 21.778], [0.229, 2.386, 15.906], [4.003, 3.316, 19.889], [2.163, 4.344, 19.38], [3.982, 3.095, 22.067], [5.317, 4.286, 16.007], [3.741, 5.827, 19.645], [9.333, 9.914, 19.171], [2.232, 5.755, 23.171], [5.732, 4.51, 21.584], [3.982, 1.655, 23.593], [3.984, 9.713, 23.542], [5.741, 9.832, 19.422], [7.481, 1.656, 23.591], [9.23, 9.755, 21.582], [7.25, 3.894, 16.26], [2.189, 10.289, 19.633], [9.233, 4.504, 21.581], [0.482, 1.653, 23.597], [0.339, 5.747, 19.287], [5.654, 4.66, 19.432], [5.218, 5.634, 17.668], [9.232, 5.758, 23.165], [8.022, 1.382, 16.183], [0.483, 8.341, 22.064], [2.235, 4.504, 21.586], [9.24, 4.201, 13.953], [7.528, 8.706, 19.998], [0.346, 7.364, 18.643], [9.182, 7.925, 18.242], [0.429, 0.684, 19.293], [10.284, 9.159, 14.507], [7.499, 0.495, 18.941], [1.585, 5.85, 16.422], [3.706, 10.138, 16.377], [7.531, 7.457, 18.735], [2.477, 4.686, 17.392], [3.974, 7.178, 14.84], [5.672, 9.512, 13.986], [2.449, 0.795, 15.706], [10.421, 5.401, 16.328], [3.985, 8.285, 16.289], [0.146, 2.76, 12.34], [3.386, 1.599, 14.364], [2.385, 6.392, 14.967], [4.143, 1.874, 18.585], [4.559, 8.198, 13.569], [4.261, 2.939, 15.104]]}, "structure_after_r2SCAN": {"cell_angstrom": [10.5, 10.5, 29.0], "elements": "O O O O Si O O Si O Si O Si O O O O O Si Si O O Si Si Si O Si O O O Si O O O Si Si O O O Si O Si O O Si O Si O O Si O O O O O Si O O O O O O Si O Si Si O O O Si O O Si O O Hf O O O O O Hf O Hf Hf O O O Hf Hf O Hf Hf O O Hf Hf O O O O O O O O O Hf O O Hf Hf O O O O O O O Hf O O O Hf Hf Hf O Hf Hf O O O Hf O O O Hf O O O Hf O Hf O Hf O O O Al O O O O Ge Al Al O Ge Ge O O O O Al O Ge O O", "tags": "1110101011001110101010100111111101010000011100000000000110011100111100011122121222121121222221111111221212212122121121211121112222122112211121221111111111111111111111", "positions_angstrom": [[2.745, 5.816, 11.776], [0.047, 9.214, 9.746], [8.418, 4.223, 11.498], [5.884, 2.443, 5.675], [1.044, 1.44, 11.901], [0.564, 1.267, 5.59], [7.053, 2.071, 12.0], [8.22, 1.629, 8.475], [7.856, 8.452, 9.749], [3.807, 5.314, 10.64], [4.979, 0.571, 7.44], [3.121, 4.092, 7.857], [8.433, 0.019, 11.0], [2.849, 8.627, 9.649], [1.286, 7.827, 12.59], [8.508, 2.124, 5.435], [9.384, 8.414, 11.996], [9.2, 8.319, 6.052], [1.295, 8.273, 9.194], [8.0, 7.351, 5.446], [5.529, 1.088, 9.936], [5.835, 0.018, 8.693], [9.095, 9.096, 10.534], [1.862, 1.843, 8.952], [3.276, 1.653, 5.806], [4.252, 7.876, 9.227], [8.59, 2.25, 9.891], [3.162, 4.964, 9.198], [0.228, 5.388, 12.09], [1.278, 6.502, 11.59], [6.244, 3.46, 9.924], [8.833, 6.112, 9.534], [7.012, 6.582, 7.723], [9.785, 4.12, 12.332], [3.934, 6.487, 6.344], [1.065, 6.886, 10.038], [9.583, 1.3, 7.672], [5.411, 6.386, 5.65], [4.66, 1.943, 6.624], [0.157, 7.94, 5.403], [6.974, 6.236, 6.122], [0.545, -0.039, 12.403], [3.31, 2.089, 9.716], [7.547, 3.088, 10.789], [1.915, 0.639, 7.86], [9.534, 1.0, 6.068], [1.792, 3.168, 7.989], [2.84, 7.321, 5.485], [8.152, 7.243, 8.683], [7.395, 0.229, 8.287], [2.162, 9.77, 5.599], [4.149, 7.168, 7.786], [7.429, 4.682, 5.803], [3.195, 5.057, 6.57], [1.643, 8.293, 5.982], [8.293, 0.436, 13.577], [4.661, 6.691, 10.306], [9.048, 9.944, 5.801], [7.467, 2.858, 7.717], [4.836, 5.621, 14.717], [4.314, 3.851, 11.175], [7.474, 0.525, 12.177], [4.41, 3.12, 7.714], [1.981, 0.748, 6.215], [4.815, 2.602, 10.103], [0.988, 1.488, 10.263], [5.374, 9.042, 9.108], [2.454, 1.609, 12.707], [7.337, 3.072, 6.109], [9.196, 7.953, 7.655], [1.437, 8.235, 7.579], [0.137, 8.959, 12.881], [3.793, 0.384, 19.707], [0.328, 8.325, 19.62], [1.95, 0.19, 22.958], [0.198, 6.588, 23.382], [7.088, 3.042, 19.684], [1.954, 9.436, 21.373], [4.358, -0.143, 14.589], [5.451, 9.444, 21.37], [8.949, 0.191, 22.956], [5.45, 6.917, 21.571], [8.439, 9.823, 15.105], [5.45, 0.193, 22.954], [7.277, 5.491, 19.032], [8.871, 2.92, 17.762], [5.45, 1.667, 21.564], [9.147, 3.608, 15.637], [7.201, 8.03, 21.854], [7.201, 4.148, 23.327], [5.45, 5.443, 22.958], [0.202, 2.776, 21.856], [3.702, 4.147, 23.33], [0.215, 3.061, 19.777], [8.988, 4.141, 19.309], [0.754, 0.773, 16.832], [6.782, 8.767, 14.812], [4.643, 0.13, 17.426], [2.177, 9.656, 17.488], [9.569, 10.033, 17.029], [0.2, 4.146, 23.327], [8.951, 6.912, 21.561], [2.138, 1.947, 18.037], [7.203, 6.59, 23.38], [3.623, 8.302, 19.546], [7.201, 2.78, 21.853], [1.95, 6.909, 21.567], [5.184, 2.72, 17.753], [3.699, 8.028, 21.857], [7.147, 1.902, 17.578], [7.201, 9.398, 23.328], [0.199, 9.396, 23.324], [6.118, 10.09, 12.354], [1.95, 1.659, 21.566], [5.658, 7.836, 18.028], [1.535, 7.004, 17.435], [3.698, 6.589, 23.386], [3.748, 6.91, 17.987], [8.952, 1.662, 21.566], [-0.087, 2.112, 15.732], [3.727, 2.997, 19.687], [1.902, 4.04, 19.15], [3.7, 2.779, 21.855], [5.145, 4.03, 15.774], [3.53, 5.508, 19.453], [9.062, 9.623, 18.957], [1.95, 5.439, 22.959], [5.45, 4.195, 21.372], [3.7, 1.339, 23.382], [3.702, 9.397, 23.331], [5.467, 9.54, 19.196], [7.199, 1.34, 23.379], [8.948, 9.44, 21.37], [7.073, 3.566, 16.017], [1.924, 9.885, 19.398], [8.951, 4.189, 21.369], [0.2, 1.337, 23.385], [0.084, 5.444, 19.106], [5.398, 4.354, 19.223], [5.019, 5.332, 17.455], [8.95, 5.442, 22.953], [7.505, 0.836, 16.105], [0.201, 8.025, 21.853], [1.953, 4.188, 21.374], [9.254, 4.203, 13.873], [7.243, 8.372, 19.793], [0.048, 7.039, 18.411], [8.898, 7.633, 18.02], [0.2, 0.346, 19.1], [10.192, 9.028, 14.455], [7.219, 0.202, 18.833], [1.365, 5.664, 16.213], [3.473, 9.835, 16.145], [7.253, 7.148, 18.512], [2.306, 4.546, 17.203], [3.727, 6.932, 14.54], [5.491, 9.269, 13.729], [2.238, 0.536, 15.49], [10.195, 5.211, 16.308], [3.728, 7.983, 16.053], [0.057, 2.685, 12.295], [3.242, 1.334, 14.202], [2.126, 6.151, 14.733], [3.85, 1.583, 18.354], [4.36, 7.97, 13.305], [4.083, 2.645, 15.004]]}, "run_times": ["melt and quench of 2 cells with the learned potential PET-MAD, 64 runs (166 atoms): 2,075 to 5,449 s each on 4 vCPUs (AMD EPYC, Intel Xeon).", "r²SCAN relaxation, 128 runs (166 atoms): 101 to 726 s each on 16 vCPUs (AMD EPYC, Intel Xeon).", "HSE06 single point, 4 runs (166 atoms): 355 to 490 s each on 16 vCPUs (AMD EPYC)."]}